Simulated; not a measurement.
{"formula": "Ca3PdSn5", "space_group": "P-62m", "property": "orbital make-up of the electronic states", "method": {"name": "r²SCAN, with Löwdin's projections of the states", "program": "our DFT code", "known_error": "In our tests on 61 crystals, our DFT code and VASP agreed within 0.05 eV on a centre and 1 point on a share nine times in ten, but another choice of orbitals often changes a share by 10 to 60% of itself, and typically moves a centre by 0.1 eV, or by 0.3 for an early metal's d and 0.7 for a metal's p."}, "notes": ["Our DFT code projects the states on free atoms' orbitals, made orthogonal by Löwdin's method, and our own script averages over energy, so counts and shares are approximate.", "A shell's centre is the mean energy of the middle 80% of its filled states, over all its element's atoms, and its marks are the means around their 10% and 90% points. Its count includes its share of the bonds, so a formally empty shell has one too.", "Energies are from the Fermi level, and states are counted down to −12 eV, or −17 for Sn 5s and Sn 5p. A shell may have gaps between its marks, so its centre is a mean and needn't be a level. Weight in a distant band can pull a mark far out, and the centre too.", "Densities of states are of both spins, and are converged to about 5%, except beside narrow peaks and in dips. Those at the Fermi level are averaged over about 0.1 eV, so beside a steep edge they take in its tail.", "The rest of the states lies in shells that aren't named, such as most elements' outer s, or in no orbital, as between the atoms. Most metals' empty p shells aren't projected on, so their neighbours' counts and shares take in part of that weight.", "The empty d shell of Ca is projected on for the shares, and not for the counts.", "The d shell of Ca is wide enough to take in part of the neighbours' states, so its weight at the Fermi level can be too high.", "These states are calculated without spin–orbit coupling, which would split Sn 5p."], "values": {"filled_shells": {"Pd 4d": {"electrons_per_atom": 9.4, "centre_eV": -3.31, "lower_mark_eV": -4.3, "upper_mark_eV": -2.1}, "Sn 5s": {"electrons_per_atom": 1.6, "centre_eV": -7.35, "lower_mark_eV": -9.8, "upper_mark_eV": -2.2}, "Sn 5p": {"electrons_per_atom": 3.1, "centre_eV": -2.76, "lower_mark_eV": -6.7, "upper_mark_eV": -0.7}}, "states_at_the_fermi_level_per_eV_per_atom": 0.37, "mean_states_per_eV_per_atom_in_ranges_from_the_fermi_level": {"−1.5 to 0 eV": 0.43, "−0.3 to 0 eV": 0.36, "0 to 0.3 eV": 0.37, "0 to 1.5 eV": 0.43}, "shares_at_the_fermi_level_percent": {"Sn 5p": 50, "Ca 3d": 20, "Sn 5s": 14, "Pd 4d": 10, "the rest": 6}, "states_at_the_fermi_level_per_eV_per_atom_of_its_element": {"Ca 3d": 0.22, "Pd 4d": 0.32, "Sn 5s": 0.096, "Sn 5p": 0.33}}, "structure": {"cell": {"a": 7.755, "c": 4.51}, "sites": [["Ca", "3f", 0.3944, 0, 0], ["Pd", "1a", 0, 0, 0], ["Sn", "2d", "1/3", "2/3", 0.5], ["Sn", "3g", 0.7648, 0, 0.5]], "relaxed_in": "r²SCAN", "starting_structure": "a calculated one from the Alexandria database"}, "ground_state": {"method": "r²SCAN", "program": "our DFT code", "energy_above_hull_meV_per_atom": 25, "magnetic_order": "none"}, "notes_on_the_results": {"notes": ["Within 1.5 eV of the Fermi level the density of states, per eV and atom and averaged over about 0.1 eV, is highest (0.63) at −1.40 eV. Within 1.5 eV of the Fermi level it is lowest (0.35) at +0.30 eV."]}, "run_times": {"this_property": ["Our DFT code, r²SCAN single point with density of states, 2 runs (9 atoms, 288 k-points, 1,500-point k-mesh for the density of states): 27 to 29 s each on 16 vCPUs (AMD EPYC).", "Of these, the runs added for the analysis of the shells (methods run: r²SCAN) used 7.7 vCPU-minutes.", "Of these, the runs added for the analysis of the Fermi level (methods run: r²SCAN) used 7.2 vCPU-minutes.", "A calculation may also rest on runs that weren't added for it."]}}